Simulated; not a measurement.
{"formula": "Cu2MgGeTe4", "space_group": "I-42m", "property": "electric field gradients and quadrupole couplings", "method": {"name": "r²SCAN+rVV10", "program": "dft", "known_error": "In our tests on 74 crystals, 83 quadrupole couplings of various elements lay typically 10% from the measured ones, and within 25% four times in five, though small ones can be far off."}, "notes": ["The gradients are for atoms at rest. Vzz is the tensor's principal value of largest size. A coupling is the size of eQVzz/h, for the isotope's tabulated quadrupole moment Q (Stone, IAEA, INDC(NDS)-0833, 2021).", "Spin–orbit coupling is left out, which can move the gradients at and beside Te. In our tests it moved some heavy elements' by next to nothing, and Bi's in Bi₂Se₃ by over half.", "The remaining notes are on the crystal's structure and ground state.", "The ground state's two gaps alone don't show whether spin–orbit coupling has inverted the bands.", "r²SCAN+rVV10 puts Cu's and Ag's filled d levels too high, so such a compound's gap is typically 0.6 to 1.1 eV too narrow, and can close.", "With spin–orbit coupling a gap in r²SCAN+rVV10 is usually too narrow, unless the bands are inverted, so it needn't be nearer the real one than the gap without."], "structure": {"cell": {"a": 6.142, "c": 11.887}, "sites": [["Cu", "4d", 0, 0.5, 0.25], ["Mg", "2a", 0, 0, 0], ["Ge", "2b", 0, 0, 0.5], ["Te", "8i", 0.2379, 0.2379, 0.3636]], "relaxed_in": "r²SCAN+rVV10", "starting_structure": "a calculated one from the Alexandria database"}, "values": {"sites": {"Cu": {"Vzz_1e21_V_per_m2": -0.41, "asymmetry": 0.0, "Vzz_axis": "along c", "isotope": "63Cu", "quadrupole_coupling_size_MHz": 2.16, "highest_NQR_line_MHz": 1.08}, "Mg": {"Vzz_1e21_V_per_m2": 0.35, "asymmetry": 0.0, "isotope": "25Mg", "quadrupole_coupling_size_MHz": 1.71, "highest_NQR_line_MHz": 0.512}, "Ge": {"Vzz_1e21_V_per_m2": 0.118, "asymmetry": 0.0, "isotope": "73Ge", "quadrupole_coupling_size_MHz": 0.56, "highest_NQR_line_MHz": 0.093}, "Te": {"Vzz_1e21_V_per_m2": 46.4, "asymmetry": 0.02}}}, "ground_state": {"method": "r²SCAN+rVV10", "program": "dft", "energy_above_hull_meV_per_atom": 31, "magnetic_order": "none"}, "notes_on_the_results": {"notes": ["By Löwdin's projections, Cu's d orbitals hold 9.83 electrons, and dxy + dx²−y² − (dxz + dyz)/2 − dz² is −0.03, with z along the axis of Vzz. These counts move charge from anions to cations, so they compare only between sites with like neighbours, and to about 0.03 electron. A positive imbalance makes Vzz more positive, but uneven p orbitals, which aren't counted, often outweigh it."]}, "run_times": {"this_property": ["r²SCAN+rVV10 single point with electric field gradients (8 atoms, 200 k-points): 27 s on 4 vCPUs (AMD EPYC).", "r²SCAN+rVV10 single point (8 atoms, 200 k-points): 28 s on 4 vCPUs (AMD EPYC).", "Together these used 3.7 vCPU-minutes."]}}